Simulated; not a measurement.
{"material": "amorphous Ta₂O₅ on 3C-SiC", "family": "amorphous insulators on silicon, germanium and other cubic channels", "design": {"channel": "3C-SiC", "host": "Ta", "guest": null, "share": 0.4, "nitrogen": 0}, "what": "one periodic stack of partly crystallised Ta₂O₅ and 3C-SiC(001), with two interfaces", "formula": "Ta22C60O75Si70", "method": "A stack is periodic, with two abrupt interfaces on 3C-SiC(001), and has no native oxide, interlayer, hydrogen or fixed charge. Both of the channel's faces end in Si. The insulator has just enough extra anions to take the electrons of the faces' cut bonds. The insulator was melted and quenched between the faces by the learned potential PET-MAD, with every mass set to 25 u, under restraints that keep the channel whole, its back bonds free of anions, the anions apart and the film unpolarised. Then r²SCAN relaxed it for up to about eight steps at one k-point, with the channel's inner planes held, and lined up the two sides by the potentials at their atoms. The insulator's edges are medians over 6 cells of the glass alone, which PET-MAD quenched and r²SCAN relaxed. They are from PBE0 with 1/ε∞ of exact exchange, in one snapshot of PET-MAD's zero-point and 300 K vibrations. The channel's edges are HSE06's at r²SCAN's lattice, with the valence edge raised as spin–orbit coupling raises r²SCAN's. The code is our DFT code, but for the channel's lattice and spin–orbit shift and the glass's ε∞, which are VASP's.", "check_against_measurements": {"summary": "This method failed its check, against internal photoemission from one group on 12 channels and photoemission from seven groups on silicon. Between channels, a change in the insulator's conduction edge over the channel's valence edge was 0.68 eV off (root mean square), where 0.5 was allowed and predicting no change gives 0.70. A change of insulator was 0.69 eV off for electrons, against 0.64, and 0.87 for holes, against 0.92. Without silica, both were about twice as far off as predicting no change. Against internal photoemission, the conduction edges of insulators other than silica lay 0.5 eV too low on silicon, on average, and 0.5 eV too high on germanium. Barriers for holes were 0.7 eV too high on average, and Al₂O₃'s and HfO₂'s on silicon 0.9 to 2.3 eV too high. Nine of the alloy channels weren't compared, SiGe among them. The channel's gap, which the barrier for electrons subtracts, is unchecked, as are the density, the permittivity and the bonds.", "properties": {}}, "caveats": ["The potential feels no long-range field, and it sets where the ions near the interface end up, and so the interface's dipole. Melting eight pairs again in r²SCAN moved their mean barriers by up to 0.7 eV, and the standard errors leave that out.", "A stack has a gap if r²SCAN gives it over 0.3 eV at its one k-point. The others are averaged in, and the mean is unsound if they are the majority.", "By our own rule, a cell is partly crystallised if its cations' strongest Bragg peak is over half a perfect crystal's. Glassy ones have 0.15 to 0.4 of it, and some lie between.", "The hybrid's gaps of these glasses can miss those of real films by about 2 eV either way. Silica's is 9.9 eV against a measured 8.9 (Afanas'ev and Stesmans, 2000)."], "this_stack": {"electron_barrier_ev": 1.372, "hole_barrier_ev": 2.086, "r2scan_gap_at_one_k_point_ev": 2.634}, "mean_of_all_stacks": {"electron_barrier_ev": 1.154, "hole_barrier_ev": 2.304, "percent_with_a_gap": 100.0}, "partly_crystallised": true, "strongest_bragg_peak_of_the_cations": 0.525, "mean_atom_of_the_channel_faces": {"bonds_to_insulator_anions": 2.0, "bonds_to_insulator_cations": 0.0, "bonds_along_the_face": 0.0, "share_with_under_four_bonds": 0.0}, "largest_force_left_ev_angstrom": 0.026, "quench_ps": 13.8, "structure_from_learned_potential": {"lattice_angstrom": [[8.708, 4.354, 0.0], [-4.354, 8.708, 0.0], [0.0, 0.0, 30.599]], "sites_fractional": [["Si", 0.9973, 0.9989, 0.4196], ["Si", 0.2704, 0.0902, 0.4272], ["Si", 0.1741, 0.3911, 0.4256], ["Si", 0.5284, 0.5143, 0.4357], ["Si", 0.3597, 0.7894, 0.43], ["Si", 0.7234, 0.9074, 0.4297], ["Si", 0.6303, 0.2069, 0.4322], ["Si", 0.9029, 0.3021, 0.4187], ["Si", 0.8112, 0.6028, 0.422], ["Si", 0.0836, 0.6923, 0.4209], ["C", 0.2459, 0.2469, 0.3922], ["C", 0.3419, 0.946, 0.3929], ["C", 0.4487, 0.6498, 0.3969], ["C", 0.5494, 0.352, 0.3981], ["C", 0.6512, 0.0515, 0.3943], ["C", 0.7504, 0.7558, 0.3913], ["C", 0.8517, 0.4533, 0.3866], ["C", 0.949, 0.1494, 0.3862], ["C", 0.0465, 0.8465, 0.3872], ["C", 0.1457, 0.5428, 0.3891], ["Si", 0.1004, 0.1996, 0.3537], ["Si", 0.1985, 0.8983, 0.3543], ["Si", 0.3011, 0.5966, 0.3569], ["Si", 0.4008, 0.3001, 0.3588], ["Si", 0.4985, 0.9993, 0.3582], ["Si", 0.5974, 0.7028, 0.3576], ["Si", 0.6966, 0.4006, 0.356], ["Si", 0.7961, 0.099, 0.3545], ["Si", 0.8965, 0.8001, 0.3538], ["Si", 0.9999, 0.4993, 0.3528], ["C", 0.15, 0.05, 0.3202], ["C", 0.45, 0.15, 0.3202], ["C", 0.35, 0.45, 0.3202], ["C", 0.65, 0.55, 0.3202], ["C", 0.55, 0.85, 0.3202], ["C", 0.85, 0.95, 0.3202], ["C", 0.75, 0.25, 0.3202], ["C", 0.05, 0.35, 0.3202], ["C", 0.95, 0.65, 0.3202], ["C", 0.25, 0.75, 0.3202], ["Si", 0.0, 0.0, 0.2846], ["Si", 0.3, 0.1, 0.2846], ["Si", 0.2, 0.4, 0.2846], ["Si", 0.5, 0.5, 0.2846], ["Si", 0.4, 0.8, 0.2846], ["Si", 0.7, 0.9, 0.2846], ["Si", 0.6, 0.2, 0.2846], ["Si", 0.9, 0.3, 0.2846], ["Si", 0.8, 0.6, 0.2846], ["Si", 0.1, 0.7, 0.2846], ["C", 0.25, 0.25, 0.249], ["C", 0.35, 0.95, 0.249], ["C", 0.45, 0.65, 0.249], ["C", 0.55, 0.35, 0.249], ["C", 0.65, 0.05, 0.249], ["C", 0.75, 0.75, 0.249], ["C", 0.85, 0.45, 0.249], ["C", 0.95, 0.15, 0.249], ["C", 0.05, 0.85, 0.249], ["C", 0.15, 0.55, 0.249], ["Si", 0.1, 0.2, 0.2134], ["Si", 0.2, 0.9, 0.2134], ["Si", 0.3, 0.6, 0.2134], ["Si", 0.4, 0.3, 0.2134], ["Si", 0.5, 1.0, 0.2134], ["Si", 0.6, 0.7, 0.2134], ["Si", 0.7, 0.4, 0.2134], ["Si", 0.8, 0.1, 0.2134], ["Si", 0.9, 0.8, 0.2134], ["Si", 1.0, 0.5, 0.2134], ["C", 0.15, 0.05, 0.1779], ["C", 0.45, 0.15, 0.1779], ["C", 0.35, 0.45, 0.1779], ["C", 0.65, 0.55, 0.1779], ["C", 0.55, 0.85, 0.1779], ["C", 0.85, 0.95, 0.1779], ["C", 0.75, 0.25, 0.1779], ["C", 0.05, 0.35, 0.1779], ["C", 0.95, 0.65, 0.1779], ["C", 0.25, 0.75, 0.1779], ["Si", 0.0, 0.0, 0.1423], ["Si", 0.3, 0.1, 0.1423], ["Si", 0.2, 0.4, 0.1423], ["Si", 0.5, 0.5, 0.1423], ["Si", 0.4, 0.8, 0.1423], ["Si", 0.7, 0.9, 0.1423], ["Si", 0.6, 0.2, 0.1423], ["Si", 0.9, 0.3, 0.1423], ["Si", 0.8, 0.6, 0.1423], ["Si", 0.1, 0.7, 0.1423], ["C", 0.25, 0.25, 0.1067], ["C", 0.35, 0.95, 0.1067], ["C", 0.45, 0.65, 0.1067], ["C", 0.55, 0.35, 0.1067], ["C", 0.65, 0.05, 0.1067], ["C", 0.75, 0.75, 0.1067], ["C", 0.85, 0.45, 0.1067], ["C", 0.95, 0.15, 0.1067], ["C", 0.05, 0.85, 0.1067], ["C", 0.15, 0.55, 0.1067], ["Si", 0.0976, 0.2022, 0.0716], ["Si", 0.2019, 0.9009, 0.0713], ["Si", 0.3043, 0.603, 0.0694], ["Si", 0.4003, 0.3041, 0.0717], ["Si", 0.4975, 0.0044, 0.0727], ["Si", 0.5966, 0.7016, 0.0694], ["Si", 0.704, 0.4013, 0.069], ["Si", 0.802, 0.1006, 0.0721], ["Si", 0.9, 0.8005, 0.0726], ["Si", 0.9967, 0.4993, 0.07], ["C", 0.1488, 0.0521, 0.0378], ["C", 0.4489, 0.1545, 0.0375], ["C", 0.3543, 0.4521, 0.0339], ["C", 0.6522, 0.5525, 0.0302], ["C", 0.5444, 0.8595, 0.0362], ["C", 0.8508, 0.9497, 0.0378], ["C", 0.7571, 0.2468, 0.0345], ["C", 0.0461, 0.3489, 0.0332], ["C", 0.9501, 0.6547, 0.0361], ["C", 0.257, 0.755, 0.0323], ["Si", 0.0054, 0.9855, 0.0033], ["Si", 0.2921, 0.1206, 0.0037], ["Si", 0.1989, 0.4062, 0.0008], ["Si", 0.5066, 0.4759, 0.9948], ["Si", 0.3967, 0.8432, 0.9967], ["Si", 0.6954, 0.9155, 0.004], ["Si", 0.6029, 0.1926, 0.003], ["Si", 0.9095, 0.2686, 0.9951], ["Si", 0.7993, 0.6385, 0.9983], ["Si", 0.1019, 0.6988, 0.0009], ["Ta", 0.7788, 0.1147, 0.6219], ["O", 0.1486, 0.1963, 0.7216], ["O", 0.6754, 0.6034, 0.891], ["O", 0.7767, 0.2659, 0.4491], ["O", 0.6904, 0.3365, 0.8897], ["O", 0.4639, 0.8013, 0.9499], ["O", 0.6085, 0.1592, 0.5959], ["O", 0.5039, 0.9256, 0.7288], ["Ta", 0.5294, 0.417, 0.7497], ["Ta", 0.9415, 0.9705, 0.8384], ["O", 0.871, 0.9552, 0.4497], ["O", 0.0519, 0.8442, 0.9761], ["O", 0.0842, 0.3129, 0.641], ["O", 0.471, 0.5494, 0.9494], ["Ta", 0.4517, 0.996, 0.837], ["O", 0.8226, 0.8603, 0.8044], ["Ta", 0.9074, 0.8141, 0.7481], ["O", 0.1352, 0.6155, 0.8012], ["O", 0.3685, 0.0054, 0.6397], ["O", 0.1382, 0.402, 0.5472], ["O", 0.2871, 0.9261, 0.8628], ["O", 0.829, 0.3254, 0.8117], ["O", 0.3036, 0.8049, 0.7891], ["O", 0.8266, 0.008, 0.734], ["Ta", 0.3284, 0.4606, 0.5252], ["O", 0.0377, 0.8193, 0.8641], ["O", 0.3531, 0.1102, 0.4716], ["O", 0.5402, 0.8351, 0.8613], ["Ta", 0.9712, 0.4661, 0.7971], ["Ta", 0.2116, 0.7541, 0.8419], ["O", 0.8864, 0.6255, 0.7708], ["O", 0.4473, 0.9982, 0.556], ["O", 0.9488, 0.6471, 0.4492], ["Ta", 0.076, 0.2623, 0.583], ["O", 0.1148, 0.7465, 0.6212], ["O", 0.4063, 0.8372, 0.4777], ["O", 0.8684, 0.5894, 0.9532], ["O", 0.3264, 0.0997, 0.7952], ["Ta", 0.4801, 0.8869, 0.6673], ["O", 0.5599, 0.3271, 0.9753], ["O", 0.4101, 0.3173, 0.555], ["O", 0.1814, 0.5032, 0.7196], ["O", 0.589, 0.161, 0.4812], ["O", 0.7968, 0.0786, 0.8608], ["O", 0.6422, 0.0117, 0.6653], ["Ta", 0.409, 0.1598, 0.596], ["O", 0.9323, 0.3853, 0.7373], ["O", 0.1252, 0.0437, 0.449], ["O", 0.6492, 0.2528, 0.7262], ["Ta", 0.1492, 0.1497, 0.7844], ["O", 0.8965, 0.1894, 0.5754], ["O", 0.0313, 0.343, 0.4485], ["Ta", 0.2931, 0.6718, 0.6206], ["O", 0.0833, 0.7723, 0.7256], ["Ta", 0.4928, 0.9979, 0.4983], ["O", 0.3157, 0.6203, 0.56], ["O", 0.2469, 0.2606, 0.9759], ["O", 0.0646, 0.1239, 0.8412], ["O", 0.4231, 0.5772, 0.7568], ["O", 0.2847, 0.5051, 0.6439], ["O", 0.511, 0.1356, 0.8704], ["O", 0.3331, 0.6426, 0.8746], ["O", 0.8099, 0.7231, 0.5953], ["O", 0.9467, 0.5029, 0.861], ["O", 0.9157, 0.5559, 0.6591], ["O", 0.8088, 0.2664, 0.6567], ["Ta", 0.2514, 0.6746, 0.7422], ["O", 0.1512, 0.5529, 0.9758], ["O", 0.215, 0.7285, 0.4497], ["O", 0.6606, 0.5115, 0.7115], ["O", 0.3279, 0.7534, 0.6884], ["O", 0.9611, 0.1188, 0.9749], ["O", 0.4732, 0.5147, 0.4863], ["Ta", 0.6496, 0.0628, 0.7333], ["O", 0.4808, 0.7488, 0.6235], ["O", 0.8169, 0.7776, 0.6949], ["O", 0.7367, 0.7807, 0.9763], ["Ta", 0.6826, 0.2289, 0.8399], ["O", 0.6464, 0.8908, 0.4756], ["O", 0.3865, 0.322, 0.7251], ["Ta", 0.8232, 0.4292, 0.6914], ["Ta", 0.2275, 0.3409, 0.6876], ["O", 0.8947, 0.9646, 0.6315], ["O", 0.0393, 0.9722, 0.7796], ["Ta", 0.9175, 0.7591, 0.6385], ["O", 0.2569, 0.4196, 0.469], ["O", 0.5569, 0.3532, 0.8059], ["O", 0.8785, 0.3403, 0.949], ["O", 0.1233, 0.3414, 0.7962], ["O", 0.6834, 0.5572, 0.4511], ["O", 0.6065, 0.0692, 0.7956], ["Ta", 0.5042, 0.6863, 0.9027], ["Ta", 0.8203, 0.475, 0.9056], ["O", 0.6493, 0.0529, 0.9762], ["O", 0.3577, 0.2623, 0.6441], ["O", 0.3323, 0.9859, 0.9758], ["O", 0.2103, 0.1339, 0.576]]}, "structure_after_r2scan": {"lattice_angstrom": [[8.708, 4.354, 0.0], [-4.354, 8.708, 0.0], [0.0, 0.0, 30.599]], "sites_fractional": [["Si", 0.9972, 0.9996, 0.4196], ["Si", 0.2715, 0.0899, 0.4289], ["Si", 0.1744, 0.3969, 0.427], ["Si", 0.5307, 0.5015, 0.4351], ["Si", 0.3602, 0.7864, 0.4302], ["Si", 0.725, 0.9059, 0.4281], ["Si", 0.6324, 0.2035, 0.4309], ["Si", 0.9036, 0.3018, 0.4195], ["Si", 0.8093, 0.6032, 0.4224], ["Si", 0.082, 0.6941, 0.4211], ["C", 0.2487, 0.2494, 0.3942], ["C", 0.3441, 0.9461, 0.3939], ["C", 0.4473, 0.6447, 0.3979], ["C", 0.5531, 0.3482, 0.3967], ["C", 0.6531, 0.05, 0.3933], ["C", 0.7511, 0.7546, 0.3908], ["C", 0.8515, 0.4531, 0.3874], ["C", 0.9493, 0.1502, 0.3865], ["C", 0.0459, 0.8477, 0.3871], ["C", 0.1441, 0.5445, 0.3893], ["Si", 0.1018, 0.2005, 0.3546], ["Si", 0.1992, 0.8986, 0.3548], ["Si", 0.3, 0.5962, 0.3572], ["Si", 0.4016, 0.2997, 0.3588], ["Si", 0.4989, 0.9992, 0.358], ["Si", 0.597, 0.701, 0.3579], ["Si", 0.6982, 0.3999, 0.3559], ["Si", 0.7977, 0.0993, 0.3543], ["Si", 0.897, 0.8003, 0.3536], ["Si", 0.9992, 0.4993, 0.3532], ["C", 0.15, 0.05, 0.3202], ["C", 0.45, 0.15, 0.3202], ["C", 0.35, 0.45, 0.3202], ["C", 0.65, 0.55, 0.3202], ["C", 0.55, 0.85, 0.3202], ["C", 0.85, 0.95, 0.3202], ["C", 0.75, 0.25, 0.3202], ["C", 0.05, 0.35, 0.3202], ["C", 0.95, 0.65, 0.3202], ["C", 0.25, 0.75, 0.3202], ["Si", 0.0, 0.0, 0.2846], ["Si", 0.3, 0.1, 0.2846], ["Si", 0.2, 0.4, 0.2846], ["Si", 0.5, 0.5, 0.2846], ["Si", 0.4, 0.8, 0.2846], ["Si", 0.7, 0.9, 0.2846], ["Si", 0.6, 0.2, 0.2846], ["Si", 0.9, 0.3, 0.2846], ["Si", 0.8, 0.6, 0.2846], ["Si", 0.1, 0.7, 0.2846], ["C", 0.25, 0.25, 0.249], ["C", 0.35, 0.95, 0.249], ["C", 0.45, 0.65, 0.249], ["C", 0.55, 0.35, 0.249], ["C", 0.65, 0.05, 0.249], ["C", 0.75, 0.75, 0.249], ["C", 0.85, 0.45, 0.249], ["C", 0.95, 0.15, 0.249], ["C", 0.05, 0.85, 0.249], ["C", 0.15, 0.55, 0.249], ["Si", 0.1, 0.2, 0.2134], ["Si", 0.2, 0.9, 0.2134], ["Si", 0.3, 0.6, 0.2134], ["Si", 0.4, 0.3, 0.2134], ["Si", 0.5, 1.0, 0.2134], ["Si", 0.6, 0.7, 0.2134], ["Si", 0.7, 0.4, 0.2134], ["Si", 0.8, 0.1, 0.2134], ["Si", 0.9, 0.8, 0.2134], ["Si", 1.0, 0.5, 0.2134], ["C", 0.15, 0.05, 0.1779], ["C", 0.45, 0.15, 0.1779], ["C", 0.35, 0.45, 0.1779], ["C", 0.65, 0.55, 0.1779], ["C", 0.55, 0.85, 0.1779], ["C", 0.85, 0.95, 0.1779], ["C", 0.75, 0.25, 0.1779], ["C", 0.05, 0.35, 0.1779], ["C", 0.95, 0.65, 0.1779], ["C", 0.25, 0.75, 0.1779], ["Si", 0.0, 0.0, 0.1423], ["Si", 0.3, 0.1, 0.1423], ["Si", 0.2, 0.4, 0.1423], ["Si", 0.5, 0.5, 0.1423], ["Si", 0.4, 0.8, 0.1423], ["Si", 0.7, 0.9, 0.1423], ["Si", 0.6, 0.2, 0.1423], ["Si", 0.9, 0.3, 0.1423], ["Si", 0.8, 0.6, 0.1423], ["Si", 0.1, 0.7, 0.1423], ["C", 0.25, 0.25, 0.1067], ["C", 0.35, 0.95, 0.1067], ["C", 0.45, 0.65, 0.1067], ["C", 0.55, 0.35, 0.1067], ["C", 0.65, 0.05, 0.1067], ["C", 0.75, 0.75, 0.1067], ["C", 0.85, 0.45, 0.1067], ["C", 0.95, 0.15, 0.1067], ["C", 0.05, 0.85, 0.1067], ["C", 0.15, 0.55, 0.1067], ["Si", 0.0984, 0.2006, 0.0718], ["Si", 0.2027, 0.9001, 0.0713], ["Si", 0.3041, 0.6021, 0.0697], ["Si", 0.4004, 0.3023, 0.072], ["Si", 0.4975, 0.0029, 0.0725], ["Si", 0.5971, 0.7012, 0.0696], ["Si", 0.704, 0.4003, 0.0694], ["Si", 0.8025, 0.0993, 0.0723], ["Si", 0.9, 0.7992, 0.0725], ["Si", 0.9971, 0.4986, 0.0702], ["C", 0.1501, 0.0508, 0.0379], ["C", 0.4494, 0.1531, 0.0377], ["C", 0.3536, 0.45, 0.0348], ["C", 0.6522, 0.5515, 0.0308], ["C", 0.5448, 0.8576, 0.036], ["C", 0.8512, 0.9483, 0.0381], ["C", 0.7575, 0.2456, 0.0352], ["C", 0.047, 0.3475, 0.034], ["C", 0.9495, 0.6526, 0.0357], ["C", 0.2576, 0.7535, 0.0325], ["Si", 0.0061, 0.9838, 0.004], ["Si", 0.2936, 0.118, 0.0038], ["Si", 0.1992, 0.4041, 0.0014], ["Si", 0.5061, 0.4728, 0.9973], ["Si", 0.3977, 0.8398, 0.9965], ["Si", 0.6965, 0.9138, 0.0043], ["Si", 0.604, 0.1909, 0.0038], ["Si", 0.9111, 0.2656, 0.9972], ["Si", 0.7984, 0.6352, 0.9982], ["Si", 0.1022, 0.6975, 0.0013], ["Ta", 0.7993, 0.0617, 0.6244], ["O", 0.1487, 0.1563, 0.7225], ["O", 0.6658, 0.5772, 0.8914], ["O", 0.7763, 0.2647, 0.4496], ["O", 0.6964, 0.3087, 0.8921], ["O", 0.4602, 0.7942, 0.949], ["O", 0.6266, 0.1265, 0.6035], ["O", 0.5098, 0.8925, 0.7312], ["Ta", 0.5335, 0.3827, 0.7523], ["Ta", 0.941, 0.9294, 0.8397], ["O", 0.8702, 0.9556, 0.4493], ["O", 0.0518, 0.8427, 0.9767], ["O", 0.1053, 0.2802, 0.6395], ["O", 0.4635, 0.5433, 0.952], ["Ta", 0.4569, 0.9686, 0.837], ["O", 0.8233, 0.8196, 0.8054], ["Ta", 0.9106, 0.7724, 0.7489], ["O", 0.1425, 0.5777, 0.8021], ["O", 0.3881, 0.9544, 0.6391], ["O", 0.1556, 0.3473, 0.5449], ["O", 0.2895, 0.8952, 0.8619], ["O", 0.842, 0.2848, 0.8166], ["O", 0.3045, 0.7693, 0.7885], ["O", 0.8309, 0.9677, 0.7365], ["Ta", 0.3396, 0.4211, 0.525], ["O", 0.0404, 0.7831, 0.8666], ["O", 0.3479, 0.1026, 0.4754], ["O", 0.5445, 0.8102, 0.8607], ["Ta", 0.9802, 0.4311, 0.8004], ["Ta", 0.2138, 0.7245, 0.8422], ["O", 0.8936, 0.5869, 0.7738], ["O", 0.4733, 0.9724, 0.5567], ["O", 0.9471, 0.6486, 0.4494], ["Ta", 0.0917, 0.2149, 0.583], ["O", 0.1279, 0.6808, 0.6257], ["O", 0.4091, 0.8256, 0.4788], ["O", 0.859, 0.5826, 0.9521], ["O", 0.3273, 0.0678, 0.7959], ["Ta", 0.4956, 0.8412, 0.6697], ["O", 0.5623, 0.3267, 0.9766], ["O", 0.4209, 0.2748, 0.5576], ["O", 0.1883, 0.4607, 0.7204], ["O", 0.5862, 0.1515, 0.4788], ["O", 0.7974, 0.0389, 0.8632], ["O", 0.6562, 0.9645, 0.6683], ["Ta", 0.4284, 0.1229, 0.5984], ["O", 0.9329, 0.344, 0.7424], ["O", 0.1239, 0.0444, 0.4493], ["O", 0.6605, 0.2194, 0.7256], ["Ta", 0.149, 0.1127, 0.7857], ["O", 0.9136, 0.1349, 0.5784], ["O", 0.0331, 0.341, 0.449], ["Ta", 0.3138, 0.6221, 0.6239], ["O", 0.0852, 0.7292, 0.7254], ["Ta", 0.4957, 0.9875, 0.4975], ["O", 0.3338, 0.5722, 0.5625], ["O", 0.2476, 0.2589, 0.9767], ["O", 0.062, 0.0852, 0.8418], ["O", 0.4251, 0.5395, 0.7599], ["O", 0.3186, 0.458, 0.6484], ["O", 0.5135, 0.1058, 0.8716], ["O", 0.3336, 0.6145, 0.8755], ["O", 0.8345, 0.6595, 0.5956], ["O", 0.949, 0.4791, 0.8625], ["O", 0.9099, 0.4984, 0.6638], ["O", 0.8429, 0.1981, 0.6634], ["Ta", 0.2547, 0.6348, 0.743], ["O", 0.1507, 0.5507, 0.9766], ["O", 0.2119, 0.7356, 0.4495], ["O", 0.6656, 0.4723, 0.7146], ["O", 0.3367, 0.7124, 0.6903], ["O", 0.9617, 0.1171, 0.9761], ["O", 0.4868, 0.4545, 0.4851], ["Ta", 0.656, 0.0272, 0.7342], ["O", 0.5012, 0.6962, 0.6282], ["O", 0.8198, 0.731, 0.6967], ["O", 0.7377, 0.7789, 0.9766], ["Ta", 0.6912, 0.196, 0.8437], ["O", 0.6464, 0.8839, 0.4735], ["O", 0.3924, 0.2805, 0.7295], ["Ta", 0.8206, 0.3683, 0.6962], ["Ta", 0.2377, 0.2958, 0.6892], ["O", 0.9041, 0.9028, 0.6335], ["O", 0.0434, 0.9279, 0.7815], ["Ta", 0.9304, 0.6971, 0.641], ["O", 0.2469, 0.4494, 0.4707], ["O", 0.5709, 0.3202, 0.8079], ["O", 0.8836, 0.336, 0.9506], ["O", 0.1312, 0.304, 0.7987], ["O", 0.6788, 0.5622, 0.4513], ["O", 0.6121, 0.0411, 0.7965], ["Ta", 0.4998, 0.6684, 0.9042], ["Ta", 0.818, 0.458, 0.9066], ["O", 0.6502, 0.0518, 0.9769], ["O", 0.3719, 0.2098, 0.6496], ["O", 0.335, 0.9836, 0.976], ["O", 0.2267, 0.0874, 0.5809]]}, "definitions": "The barrier for holes is the channel's valence edge less the insulator's, and that for electrons is the insulator's conduction edge less the channel's. By our own rule, the glass's valence edge passes over one filled level for every 20 anions, which in oxides usually puts it 0.2 to 0.7 eV under the highest, and with nitrogen can put it further. Its conduction edge passes over up to as many empty levels that are spread over fewer than ten atoms.", "run_times": ["r²SCAN and HSE06 on the channel's crystal in our DFT code (8 atoms): 9 s on 16 vCPUs (AMD EPYC).", "melt, quench and vibrations of the glass with PET-MAD, 6 runs (98 atoms): 900 to 1,981 s each on 4 vCPUs (AMD EPYC, Intel Xeon).", "r²SCAN relaxation of the glass in our DFT code, 6 runs (98 atoms): 135 to 507 s each on 16 vCPUs (AMD EPYC, Intel Xeon).", "levels of the glass in our DFT code, once with HSE06 and twice with dielectric-dependent PBE0, 6 runs (98 atoms): 205 to 414 s each on 16 vCPUs (AMD EPYC).", "melt and quench of the insulator on the channel with PET-MAD, 10 runs (227 atoms): 835 to 3,066 s each on 16 vCPUs (AMD EPYC, Intel Xeon).", "r²SCAN relaxation of the stack in our DFT code, 10 runs (227 atoms): 102 to 287 s each on 16 vCPUs (Intel Xeon)."]}